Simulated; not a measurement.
{"property": "binding of a point defect to a dislocation", "host": "Si", "host_structure": "diamond-cubic", "dislocation": "90° Shockley partial", "burgers_vector": "1/6⟨112⟩, 2.22 Å long", "line": "⟨110⟩", "glide_plane": "{111}", "form": "glide set, with the double-period reconstruction", "defect": "interstitial Pd", "series": ["Interstitials at the 90° Shockley partial (double period) in Si, by defect", "Interstitial Pd at the dislocations of Si, by dislocation", "Interstitial Pd at the 90° Shockley partial (double period) in diamond-cubic elements, by host"], "definition": "The defect's energy in the perfect crystal less that at its best place found at the core, each over the same cell without it, so that a positive value means attraction. The defect is defined by the atoms added and removed, and may take any shape. The main value has the Fermi level at the middle of each method's own gap, and on each side the charge that HSE06 makes stable there, among those found. The cores' own bands keep their filling.", "cell": "A periodic cell of 576 atoms, 15.4 Å long along the line, has two straight dislocations of opposite sign, joined by a ribbon of intrinsic stacking fault. Each lies 19 Å from the nearest other, and the cell was strained to cancel its mean stress, except along the line. One dislocation takes the defect.", "method": "Plane-wave PAW DFT in our DFT code, at 0 K, with no vibrations or spin–orbit coupling. Every run has a cutoff of 330 eV (the middle of its fade, and below the program's default for many elements) and Gaussian smearing of 0.01 eV. r²SCAN relaxed the structures, at its own lattice. The values in HSE06 and a dielectric-dependent r²SCAN hybrid (8.5% exact exchange, which is 1/ε∞ in r²SCAN) are single points on those. Each supercell's energy follows our DFT code's search for lower electronic states, magnetic ones included. The reference is a perfect supercell of 576 atoms with the same length along the line. Forces are under 0.02 eV/Å, at the k-point (¼, ¼, ¼). Charged cells have Kumagai and Oba's correction, with r²SCAN's static permittivity (a mean of 11.7), and the two cells are aligned by the potential at the atoms farthest from the cores. A charge counts only where our own test finds its carriers bound to the defect, and not spread through the cell or along a core. A carrier that only a hybrid's own relaxation would trap is missed.", "search": "At the core the learned potential PET-MAD made 96 relaxations, from unlike hollows and other places and from random leaps. At each charge of the main search another learned potential relaxed 76 starts. In 48 more in all, the interstitial had changed places with a near atom. DFT relaxed 7 structures: the lowest of those, and at other charges its own lowest. The perfect crystal was searched likewise, with 5 in DFT.", "known_errors": "This kind of calculation missed its small check against measurements. In Si, r²SCAN binds neutral O 44% and neutral B 90% more strongly than measured, and neutral Au 53% more weakly, though measurements average over sites. A weaker check of sites, mostly against images of nitride alloys, passed with 9 of 10: in eight cases in GaN, AlN and diamond (four from one experiment) r²SCAN puts the solute on the observed side of the core, as its size alone would, and in GaN it picks the dislocation that gathers more Al, but not the one that gathers more Mg. Binding energies in other hosts, and the charge levels, are unchecked. In 15 repeats, a cell with 1.8 times the atoms changed r²SCAN's binding by 0.025 eV (3%) on average, and by up to 0.08 eV (20%) for a charged dopant in GaAs. In 5, a longer line changed it by 0.016 eV (1%) on average. In 29 random cases, two searches from different seeds, one twice as wide and neither with exchanges of atoms, gave main values within 0.05 eV in 25. For a vacancy and an interstitial in SiC they differed by 0.6 and 0.7 eV (19 and 66%). In 6 cases the energy at some charge differed by over 0.1 eV, so the other charges and the levels are less sure. On 67 bindings in 14 semiconductors, r²SCAN in VASP differed by 0.024 eV (2%) on average, and at most by 0.18 eV (43%), for Cu in InP. That leaves out five in which VASP ended in another spin state, and those in which it gave no value. In 58 tests of r²SCAN, PBEsol and RPBE on small cells, these settings gave forces within 0.5% of those at 600 eV with the default cores.", "charge": {"at_the_core": 0, "in_the_perfect_crystal": 0}, "binding_energy_eV": {"r²SCAN": 0.81, "HSE06": 0.82, "dielectric-dependent r²SCAN hybrid": 0.83}, "agreement": "All find attraction. They span 0.02 eV, or 2% of their mean size.", "by_charge": {"+2": {"r²SCAN at the core": "leaves holes in a band", "r²SCAN in the perfect crystal": "leaves holes in a band"}, "0": {"r²SCAN at the core": "6 Si at 2.40–2.81 Å, 0.0 μB", "r²SCAN in the perfect crystal": "10 Si at 2.46–2.76 Å, 0.0 μB", "binding_eV": {"r²SCAN": 0.81, "HSE06": 0.82}}, "−2": {"r²SCAN at the core": "leaves electrons in a band", "r²SCAN in the perfect crystal": "leaves electrons in a band"}}, "charge_levels": {"about": "Transitions between the charges that count, in eV above the perfect crystal's valence edge, so with no shallow, hydrogen-like ones. HSE06 has only the charges that r²SCAN makes stable in or near its gap, at the core or in the crystal. The core's are given only within the window in which the clean core stays neutral, as judged by the clean array's bands and by opening a bond to trap two carriers.", "r²SCAN": {"crystal's_gap": 0.77, "in_the_perfect_crystal": "none found", "window": [0.07, 0.59], "at_the_core": "none found", "binding_eV_with_the_Fermi_level_at_the_window's_ends": [0.81, 0.81]}, "HSE06": {"crystal's_gap": 1.15, "in_the_perfect_crystal": "none found", "window": [0.09, 0.97], "at_the_core": "none found", "binding_eV_with_the_Fermi_level_at_the_window's_ends": [0.82, 0.82]}}, "by_place": {"about": "r²SCAN's binding at each unlike place that it relaxed, with the charge 0 there and in the perfect crystal.", "columns": ["x from the core's middle (Å)", "y", "the clean site's volume (% over the crystal's)", "nearest atoms", "binding (eV)"], "rows": [[1.5, 0.0, 1.7, "6 Si at 2.40–2.81 Å", 0.81], [1.7, 1.3, 4.4, "7 Si at 2.43–3.02 Å", 0.81], [-1.6, 1.2, 4.5, "6 Si at 2.44–2.61 Å", 0.68], [-2.1, 2.3, 4.2, "7 Si at 2.42–2.87 Å", 0.62]]}, "structures_in_r²SCAN": {"about": "Of the main states. Atoms are given in Å from the guest, with z along the line, and at the core y normal to {111}. The crystal's nearest neighbours are 2.36 Å apart. An interstitial's clean site is the six nearest atoms of the clean cell. A Löwdin charge depends on its basis, and suits only a comparison of the two places.", "clean_core": {"period_ang": 7.7, "in_7.70_ang_of_line": {"rings_of_3_4_5_or_7_atoms": {"5": 4, "7": 8}, "atoms_without_their_four_usual_neighbours": {}}, "shortest_and_longest_bonds_ang": {"Si–Si": [2.31, 2.46]}, "least_and_greatest_bond_angle_deg": [94, 134]}, "at_the_core": {"ang_from_the_core's_middle": 1.5, "side": "level with its middle", "clean_site's_Voronoi_volume_percent_over_the_crystal's": 1.7, "electron's_potential_energy_at_the_clean_site_over_the_far_atoms'_eV": -0.09, "nearest_atoms": "6 Si at 2.40–2.81 Å", "host_atoms_that_moved_over_0.3_bonds": 0, "Lowdin_charge_e": 0.35, "moment_added_to_the_cell_muB": 0.0, "atoms": ["Pd 0.00 0.00 0.00", "Si 2.33 0.57 0.14", "Si 1.28 -0.47 -1.99", "Si -2.15 -0.49 1.05", "Si -2.12 0.51 -1.31", "Si 1.44 -0.25 2.17", "Si -0.78 0.55 2.65", "Si -1.53 -2.71 0.46", "Si -0.90 -0.46 -3.04", "Si 2.02 2.92 0.26", "Si -1.60 2.83 -1.56", "Si 1.75 -2.73 -1.68", "Si 1.73 -2.61 2.21", "Si -0.43 -3.51 -1.50", "Si -1.36 2.85 2.32", "Si 0.75 3.57 -1.64", "Si -0.40 -3.51 2.33"]}, "in_the_perfect_crystal": {"nearest_atoms": "10 Si at 2.46–2.76 Å", "host_atoms_that_moved_over_0.3_bonds": 0, "Lowdin_charge_e": 0.43, "moment_added_to_the_cell_muB": 0.0, "relaxation_volume_from_the_cell's_pressure_ang3": 7.8, "atoms": ["Pd 0.00 0.00 0.00", "Si -2.31 -0.83 0.00", "Si 0.01 2.46 0.00", "Si 1.17 -0.82 2.00", "Si 1.17 -0.82 -2.00", "Si -2.23 1.58 0.00", "Si -1.11 -1.59 1.94", "Si 1.13 1.58 1.94", "Si -1.11 -1.59 -1.94", "Si 1.13 1.58 -1.94", "Si 2.25 -1.59 0.00"]}}, "run_times": ["r²SCAN relaxation of the host alone in the dipole's cell, with a search for lower electronic states, in our DFT code (576 atoms): 339 s on 32 vCPUs (AMD EPYC).", "a search of a defect's sites and shapes, with the learned potential PET-MAD, 2 runs (576 atoms): 228 to 370 s each on 16 vCPUs (AMD EPYC).", "r²SCAN relaxation of the defect in the dipole's cell, with a search for lower electronic states, in our DFT code, 7 runs (577 atoms): 36 to 40 s each on one H100.", "relaxations with a learned potential, and not DFT, 8 runs (577 atoms): 5 to 19 s each on one shared H100.", "HSE06 single point of the defect in the dipole's cell, with a search for lower electronic states, in our DFT code (577 atoms): 55 s on one H100.", "HSE06 single point of the host alone in the dipole's cell, with a search for lower electronic states, in our DFT code (576 atoms): 44 s on one H200.", "r²SCAN relaxation of carriers that the clean core traps, in the dipole's cell, with a search for lower electronic states, in our DFT code, 2 runs (576 atoms): 328 to 339 s each on 32 vCPUs (AMD EPYC).", "dielectric-dependent r²SCAN hybrid single point of the defect in the dipole's cell, with a search for lower electronic states, in our DFT code (577 atoms): 67 s on one H100.", "dielectric-dependent r²SCAN hybrid single point of the host alone in the dipole's cell, with a search for lower electronic states, in our DFT code (576 atoms): 54 s on one H200.", "r²SCAN relaxation of the host alone in the perfect supercell, with a search for lower electronic states, in our DFT code (576 atoms): 321 s on 32 vCPUs (AMD EPYC).", "r²SCAN relaxation of the defect in the perfect supercell, with a search for lower electronic states, in our DFT code, 5 runs (577 atoms): 36 to 53 s each on one H100.", "HSE06 single point of the defect in the perfect supercell, with a search for lower electronic states, in our DFT code (577 atoms): 53 s on one H100.", "HSE06 single point of the host alone in the perfect supercell, with a search for lower electronic states, in our DFT code (576 atoms): 47 s on one H100.", "dielectric-dependent r²SCAN hybrid single point of the defect in the perfect supercell, with a search for lower electronic states, in our DFT code (577 atoms): 66 s on one H100.", "dielectric-dependent r²SCAN hybrid single point of the host alone in the perfect supercell, with a search for lower electronic states, in our DFT code (576 atoms): 56 s on one H200."]}